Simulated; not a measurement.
{"material": "amorphous SiO₂/largely crystalline HfO₂ with an oxide layer of P, at 3.6×10¹⁴ cations/cm²", "family": "thinner and thicker dipole layers between amorphous silica and largely crystalline hafnia", "design": {"dopant": "P", "codopant": null, "share": 50, "cations": 4}, "added_cations_1e14_per_cm2": {"P": 3.63}, "method": "Learned potentials made this structure. NEP89 quenched the two films, and PET-MAD relaxed them, and then, with every mass set to 25 u, melted the middle of the stack at 5000 K, held it at 3200 K for 4.5 ps, cooled it to 1400 K in 9 ps and then to 100 K, and relaxed it. r²SCAN at 500 eV (PAW, Γ point, dipole correction) then relaxed it for up to 12 steps, towards 0.12 eV/Å. Atoms tagged 0 stayed where the potentials put them, and those tagged 2 moved as one body. The undoped stacks' and crystalline oxides' values were calculated beforehand in the DFT code, with the same PAW files. A threshold shift is the vacuum step of a blank, which is the same stack with a layer of HfO₂, less this stack's. In trials with P alone, at eight cations a cell, no chain of bonds joined the silica to the hafnia in 3 of 16 cells. The shift of such a cell is that of two separate faces with the oxide between them, and not of a bonded gate stack. The blank's layer has as many cations as this one. What HSE06 adds to the blank is taken from a blank with eight. No cell was tested for whether bonds still join the silica to the hafnia.", "check_against_measurements": "At this dose the method failed its check. With La, Al and Y, mean shifts from the blank were 0.165 V off, where predicting no shift gives 0.166, though the three came out in the measured order. From the stack with no layer, which wasn't the check's zero, they were 0.05 V off. The measured values were interpolated or scaled from other doses, and the other elements and quantities are unchecked at this one. No measured shift was compared for P.", "limits": "There is no silicon channel, gate metal or fixed charge, and the layer was put at the interface by hand. The potentials have no explicit long-range electrostatics. PET-MAD's energies favour large dipoles more than r²SCAN's do, so it probably exaggerates differences between layers. The slab's free faces can set its gap. The melt's height is fixed by an assumed volume for each oxide, which the added thickness mostly repeats.", "note": "This is one small glass. Its step scatters from glass to glass by 0.6 to 1.2 V, depending on the layer, so only the mean of many is a prediction. A state's shares are as the DFT code divides it among the atoms, and another division would give other shares.", "zero_of_the_shifts": "The blank only adds HfO₂ to HfO₂, which should shift nothing, yet its vacuum step lies 0.21 ± 0.05 V from that of the stack with no layer, for an unknown cause. So the zero of these shifts is unsure by about that much, and those from the blank were mostly more negative than the measured ones.", "threshold_shift_of_all_cells_V": {"mean": -0.43, "standard_error": 0.091, "cells": 123, "mean_from_the_stack_with_no_layer": -0.207}, "r2SCAN": {"vacuum_step_hafnia_less_silica_eV": 0.221, "slab_gap_eV": 4.031, "highest_filled_state_shares": {"O": 0.95, "Si": 0.0, "Hf": 0.05, "P": 0.0}, "lowest_empty_state_shares": {"O": 0.63, "Si": 0.16, "Hf": 0.2, "P": 0.01}, "threshold_shift_V": -1.881, "largest_force_left_eV_per_angstrom": 0.111, "dopants": {"P": {"effective_coordination_number": 3.93, "oxygen_bond_angstrom": 1.536, "share_of_its_oxygens_on_Si": 0.44, "share_of_its_oxygens_on_Hf": 0.5}}, "Si_O_Si_bridges": 43, "oxygens_on_one_Si": 10, "O_O_bonds": 0}, "structure_from_the_learned_potentials": {"cell_angstrom": [10.5, 10.5, 29.0], "elements": "O Si O O O O Si O O O Si O O O Si O O Si O Si O Si O O O Si O Si Si O Si Si O O O O Si O O O O O Si O O O O O Si Si Si Si O O O O O O O O Si O O Si Si Si O O Si O Si O O Hf O Hf Hf Hf Hf O Hf O Hf Hf O O Hf O Hf O Hf O Hf O O Hf O O O Hf O Hf O O O O O O O O O O Hf O O O O O O O O O O O Hf Hf Hf O Hf O O Hf O O O O Hf O Hf O Hf O O O O P P O O O P O O O P O O O", "tags": "01010000100110100100010101110100001000111101111011010101101111101001001111221122122112121211222211111221222112212122211112221221111212111222212111111111111111", "positions_angstrom": [[2.121, 7.28, 5.454], [6.074, 8.648, 10.172], [10.264, 1.556, 8.189], [4.444, 2.229, 13.142], [2.691, 8.242, 7.944], [8.355, 8.876, 7.009], [4.831, 10.38, 6.338], [0.05, 10.174, 6.228], [8.675, 8.622, 14.455], [6.27, 8.581, 8.577], [0.687, 0.964, 6.966], [1.915, 9.386, 11.017], [1.414, 2.602, 10.168], [10.127, 7.461, 5.825], [1.135, 8.046, 11.484], [0.096, 8.623, 8.241], [5.405, 4.219, 6.604], [5.169, 5.876, 10.378], [1.073, 3.748, 7.794], [0.381, 2.865, 8.948], [3.674, 9.359, 5.76], [8.94, 3.085, 10.965], [3.021, 3.514, 5.931], [10.253, 8.409, 12.229], [0.8, 4.905, 5.47], [6.836, 4.542, 12.234], [5.873, 4.711, 15.109], [3.12, 1.271, 13.459], [0.868, 6.426, 6.038], [5.561, 4.594, 11.284], [1.425, 3.586, 6.219], [3.498, 0.993, 8.56], [4.831, 1.484, 5.864], [4.603, 10.494, 7.93], [8.902, 0.018, 12.7], [6.742, 6.724, 6.847], [9.913, 8.779, 6.779], [4.023, 2.496, 8.163], [3.422, 0.817, 10.153], [1.757, 4.574, 11.855], [7.152, 9.666, 10.841], [7.062, 5.825, 13.168], [6.857, 8.356, 7.091], [3.661, 6.146, 10.892], [1.957, 7.145, 12.544], [9.552, 3.53, 9.55], [6.171, 7.114, 10.709], [1.055, 6.288, 7.657], [2.748, 5.794, 12.184], [7.155, 5.554, 14.756], [1.317, 7.613, 8.547], [9.755, 9.368, 13.457], [0.813, 2.128, 5.816], [0.425, 9.97, 14.351], [2.126, 0.716, 7.708], [3.519, 10.414, 12.689], [1.935, 2.112, 12.772], [6.137, 9.443, 6.095], [8.125, 4.402, 11.331], [1.108, 7.197, 10.098], [3.386, 10.023, 11.122], [8.042, 1.724, 10.922], [6.759, 3.14, 13.098], [5.452, 5.758, 7.217], [7.667, 0.387, 11.762], [3.242, 7.932, 6.426], [4.287, 6.706, 6.611], [4.587, 9.079, 10.648], [4.372, 2.923, 6.62], [5.309, 5.519, 8.824], [1.211, 3.072, 11.712], [7.295, 6.945, 15.556], [7.853, 4.842, 19.899], [6.219, 9.139, 19.337], [2.655, 3.392, 21.525], [4.406, 4.806, 22.011], [1.053, 6.278, 17.036], [9.623, 4.154, 19.306], [4.405, 10.053, 22.024], [6.16, 5.918, 21.73], [5.71, 3.388, 16.565], [9.654, 3.388, 21.529], [0.905, 4.804, 22.011], [2.868, 8.345, 19.4], [4.304, 2.652, 17.843], [2.655, 0.666, 21.728], [9.345, 8.482, 18.933], [4.404, 8.68, 23.496], [1.338, 9.849, 16.139], [7.901, 3.431, 23.483], [4.019, 0.688, 18.305], [0.981, 4.542, 19.911], [9.656, 2.138, 23.112], [2.654, 8.64, 21.541], [4.402, 3.434, 23.481], [0.906, 10.052, 22.024], [10.167, 6.759, 18.536], [7.407, 7.482, 19.116], [9.741, 2.245, 18.98], [1.672, 2.884, 15.882], [5.753, 10.414, 17.868], [7.907, 4.804, 22.014], [0.905, 6.238, 23.541], [8.017, 9.89, 19.847], [4.406, 0.995, 23.541], [6.152, 3.394, 21.527], [6.153, 8.641, 21.541], [1.817, 4.08, 17.48], [9.584, 4.532, 17.253], [0.906, 0.994, 23.542], [0.908, 3.432, 23.481], [6.403, 0.734, 12.791], [2.656, 7.385, 23.12], [6.112, 4.905, 17.703], [7.911, 6.238, 23.544], [9.655, 0.661, 21.733], [6.157, 0.666, 21.73], [3.594, 3.671, 15.371], [10.13, 2.849, 15.515], [4.373, 4.79, 19.883], [4.792, 7.565, 19.283], [9.657, 5.916, 21.726], [9.653, 8.638, 21.539], [4.405, 6.239, 23.54], [6.108, 5.88, 19.341], [7.904, 10.052, 22.026], [6.156, 2.142, 23.111], [10.42, 9.84, 17.605], [2.771, 3.728, 19.283], [2.692, 1.076, 14.994], [2.812, 9.689, 17.779], [2.656, 2.142, 23.11], [4.324, 10.039, 19.94], [2.654, 5.918, 21.725], [0.902, 9.629, 19.897], [1.542, 7.959, 16.165], [0.6, 0.862, 18.836], [7.906, 0.993, 23.546], [9.657, 7.384, 23.12], [0.906, 8.679, 23.496], [6.157, 7.387, 23.122], [2.231, 6.753, 18.588], [7.901, 8.678, 23.497], [2.399, 1.738, 19.355], [3.6, 5.418, 13.539], [8.629, 7.758, 15.774], [5.896, 1.961, 13.591], [5.939, 1.778, 15.069], [3.444, 6.151, 16.037], [9.799, 6.83, 15.808], [8.993, 3.681, 16.108], [8.394, 8.59, 17.002], [10.138, 2.922, 12.045], [1.555, 4.906, 15.0], [3.117, 5.136, 15.018], [8.517, 4.641, 14.971], [7.777, 2.919, 16.608], [1.378, 1.311, 17.041]]}, "structure_after_r2SCAN": {"cell_angstrom": [10.5, 10.5, 29.0], "elements": "O Si O O O O Si O O O Si O O O Si O O Si O Si O Si O O O Si O Si Si O Si Si O O O O Si O O O O O Si O O O O O Si Si Si Si O O O O O O O O Si O O Si Si Si O O Si O Si O O Hf O Hf Hf Hf Hf O Hf O Hf Hf O O Hf O Hf O Hf O Hf O O Hf O O O Hf O Hf O O O O O O O O O O Hf O O O O O O O O O O O Hf Hf Hf O Hf O O Hf O O O O Hf O Hf O Hf O O O O P P O O O P O O O P O O O", "tags": "01010000100110100100010101110100001000111101111011010101101111101001001111221122122112121211222211111221222112212122211112221221111212111222212111111111111111", "positions_angstrom": [[2.121, 7.28, 5.454], [6.159, 8.673, 10.185], [10.264, 1.556, 8.189], [4.56, 2.242, 13.182], [2.691, 8.242, 7.944], [8.355, 8.876, 7.009], [4.831, 10.38, 6.338], [0.05, 10.174, 6.228], [8.828, 8.602, 14.488], [6.27, 8.581, 8.577], [0.687, 0.964, 6.966], [2.023, 9.359, 11.05], [1.453, 2.607, 10.129], [10.127, 7.461, 5.825], [1.22, 8.033, 11.511], [0.096, 8.623, 8.241], [5.405, 4.219, 6.604], [5.266, 5.897, 10.387], [1.073, 3.748, 7.794], [0.381, 2.865, 8.948], [3.674, 9.359, 5.76], [9.029, 3.106, 11.028], [3.021, 3.514, 5.931], [10.37, 8.438, 12.279], [0.8, 4.905, 5.47], [6.952, 4.595, 12.31], [6.097, 4.746, 15.238], [3.236, 1.273, 13.458], [0.868, 6.426, 6.038], [5.707, 4.649, 11.314], [1.425, 3.586, 6.219], [3.498, 0.993, 8.56], [4.831, 1.484, 5.864], [4.603, 10.494, 7.93], [9.001, 0.015, 12.744], [6.742, 6.724, 6.847], [9.913, 8.779, 6.779], [4.023, 2.496, 8.163], [3.456, 0.811, 10.152], [1.914, 4.536, 11.866], [7.232, 9.706, 10.85], [7.21, 5.856, 13.267], [6.857, 8.356, 7.091], [3.767, 6.167, 10.92], [2.027, 7.102, 12.553], [9.573, 3.535, 9.576], [6.282, 7.131, 10.695], [1.055, 6.288, 7.657], [2.871, 5.778, 12.215], [7.379, 5.574, 14.856], [1.317, 7.613, 8.547], [9.889, 9.395, 13.519], [0.813, 2.128, 5.816], [0.545, 9.997, 14.433], [2.126, 0.716, 7.708], [3.656, 10.413, 12.702], [2.074, 2.042, 12.67], [6.137, 9.443, 6.095], [8.254, 4.435, 11.424], [1.135, 7.216, 10.104], [3.475, 10.027, 11.142], [8.131, 1.746, 10.99], [6.848, 3.182, 13.149], [5.452, 5.758, 7.217], [7.762, 0.398, 11.82], [3.242, 7.932, 6.426], [4.287, 6.706, 6.611], [4.677, 9.094, 10.656], [4.372, 2.923, 6.62], [5.309, 5.519, 8.824], [1.328, 3.053, 11.691], [7.558, 6.941, 15.689], [8.198, 4.95, 20.008], [6.532, 9.232, 19.448], [3.01, 3.478, 21.637], [4.761, 4.892, 22.123], [1.369, 6.395, 17.103], [9.967, 4.251, 19.419], [4.76, 10.139, 22.136], [6.515, 6.004, 21.843], [6.0, 3.43, 16.692], [10.009, 3.474, 21.641], [1.26, 4.889, 22.123], [3.186, 8.45, 19.506], [4.56, 2.738, 17.933], [3.01, 0.752, 21.84], [9.624, 8.557, 18.977], [4.759, 8.765, 23.608], [1.57, 9.948, 16.201], [8.256, 3.516, 23.596], [4.304, 0.76, 18.398], [1.324, 4.651, 20.024], [10.011, 2.223, 23.225], [3.01, 8.726, 21.653], [4.757, 3.52, 23.594], [1.261, 10.137, 22.136], [10.478, 6.843, 18.583], [7.72, 7.576, 19.171], [10.093, 2.351, 19.071], [1.919, 2.979, 16.029], [6.055, 10.522, 17.981], [8.262, 4.89, 22.126], [1.26, 6.324, 23.654], [8.357, 9.956, 19.937], [4.761, 1.081, 23.653], [6.508, 3.479, 21.639], [6.508, 8.727, 21.653], [2.081, 4.182, 17.6], [9.772, 4.588, 17.353], [1.261, 1.08, 23.655], [1.263, 3.518, 23.594], [6.518, 0.764, 12.855], [3.011, 7.471, 23.232], [6.444, 4.928, 17.829], [8.266, 6.323, 23.657], [10.01, 0.746, 21.845], [6.512, 0.752, 21.843], [3.795, 3.724, 15.405], [10.391, 2.909, 15.629], [4.705, 4.873, 19.988], [5.118, 7.659, 19.405], [10.012, 6.002, 21.839], [10.009, 8.723, 21.652], [4.76, 6.325, 23.652], [6.441, 5.952, 19.451], [8.259, 10.137, 22.138], [6.511, 2.228, 23.224], [10.707, 9.939, 17.7], [3.088, 3.809, 19.416], [2.813, 1.115, 14.991], [3.106, 9.766, 17.854], [3.011, 2.228, 23.222], [4.637, 10.145, 20.042], [3.009, 6.004, 21.838], [1.27, 9.711, 19.998], [1.834, 8.073, 16.211], [0.919, 0.938, 18.954], [8.261, 1.078, 23.658], [10.012, 7.47, 23.232], [1.261, 8.765, 23.608], [6.512, 7.473, 23.234], [2.545, 6.89, 18.64], [8.256, 8.764, 23.61], [2.693, 1.823, 19.472], [3.762, 5.44, 13.549], [8.885, 7.782, 15.835], [6.007, 1.994, 13.657], [6.07, 1.818, 15.13], [3.727, 6.218, 16.031], [10.086, 6.891, 15.846], [9.231, 3.725, 16.204], [8.692, 8.66, 17.037], [10.261, 2.933, 12.06], [1.768, 5.0, 15.094], [3.331, 5.188, 15.056], [8.745, 4.66, 15.04], [8.028, 2.908, 16.658], [1.722, 1.385, 17.158]]}, "run_times": ["melt and quench of 2 cells with the learned potential PET-MAD, 64 runs (158 atoms): 2,179 to 6,415 s each on 4 vCPUs (AMD EPYC, Intel Xeon).", "r²SCAN relaxation, 128 runs (158 atoms): 103 to 735 s each on 16 vCPUs (AMD EPYC, Intel Xeon).", "HSE06 single point, 4 runs (158 atoms): 361 to 470 s each on 16 vCPUs (AMD EPYC)."]}